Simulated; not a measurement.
{"material": "amorphous Si₂₅Te₄₀Se₃₅", "nominal_atomic_percent": {"Se": 35.0, "Si": 25.0, "Te": 40.0}, "how_its_cells_were_made": "A learned potential (a NEP) cooled 6 melts of about 100 atoms (starting temperature 1200 K) at 0.7 K/ps, under 0.3 GPa, and another, PET-MAD, annealed them. VASP, in r²SCAN+rVV10 without spin, then relaxed each glass's atoms and volume at 0 K. The melts were cooled under a load, which was chosen to bring six trial glasses near their measured densities. So fast a quench leaves more disorder than a real glass has, and the composition may really crystallise or unmix.", "cell": "Number 5 of 6. One cell's values scatter about the glass's.", "atoms_in_the_cell": {"Se": 35, "Si": 25, "Te": 40}, "structure": {"method": "A learned potential's quench, last relaxed in r²SCAN+rVV10 by our DFT code.", "cubic_cell_side_angstrom": 14.982, "positions_angstrom": {"Se": [[13.24, 11.55, 12.3], [12.9, 8.84, 14.88], [0.77, 6.52, 0.81], [12.82, 10.91, 3.08], [1.99, 13.69, 1.56], [2.21, 1.96, 14.39], [6.68, 10.36, 13.91], [12.07, 0.04, 11.6], [5.26, 8.95, 10.21], [2.74, 5.0, 6.87], [0.44, 10.63, 5.37], [5.68, 8.37, 1.86], [4.3, 11.32, 7.77], [4.64, 1.31, 2.39], [2.96, 7.35, 3.84], [14.87, 3.37, 2.04], [14.29, 3.88, 13.55], [3.78, 0.23, 10.64], [13.31, 7.59, 11.53], [1.15, 13.64, 13.13], [4.79, 14.33, 14.04], [3.87, 5.09, 0.81], [5.97, 6.81, 13.27], [1.18, 9.98, 1.77], [8.63, 14.6, 12.29], [6.78, 12.51, 10.5], [10.24, 11.68, 14.75], [2.02, 8.69, 7.93], [1.04, 9.36, 13.24], [3.45, 11.55, 11.59], [11.77, 10.75, 6.83], [5.49, 7.72, 6.78], [9.82, 9.77, 11.81], [10.26, 13.08, 9.12], [9.04, 8.07, 0.15]], "Si": [[6.77, 8.26, 14.83], [4.08, 6.36, 5.59], [2.59, 14.71, 14.57], [13.77, 9.42, 12.85], [5.85, 4.97, 14.65], [8.95, 9.99, 13.93], [1.82, 6.47, 8.39], [13.3, 11.5, 5.26], [0.02, 2.25, 0.03], [14.07, 4.93, 0.58], [10.96, 11.59, 12.56], [2.22, 0.66, 8.98], [13.11, 8.04, 9.28], [8.04, 2.57, 14.71], [4.6, 6.44, 2.51], [2.36, 13.51, 11.19], [3.11, 14.81, 3.22], [10.39, 13.49, 11.36], [4.25, 9.04, 8.16], [0.17, 8.63, 0.23], [14.69, 9.61, 3.47], [5.0, 11.2, 9.94], [8.14, 12.35, 8.62], [5.71, 14.71, 1.15], [10.13, 1.29, 11.77]], "Te": [[13.57, 0.19, 0.11], [6.85, 0.82, 8.84], [9.12, 3.01, 4.21], [8.16, 10.01, 7.67], [7.54, 5.88, 9.73], [12.15, 7.44, 5.59], [14.3, 6.1, 8.1], [7.31, 13.86, 6.78], [6.31, 2.95, 7.18], [9.56, 2.3, 9.55], [8.4, 4.75, 7.32], [8.13, 0.35, 0.96], [7.32, 10.98, 5.24], [7.81, 4.63, 1.22], [11.95, 3.7, 9.99], [10.66, 7.63, 8.79], [11.1, 4.88, 3.61], [13.47, 10.48, 8.74], [5.68, 12.38, 2.18], [1.6, 1.01, 4.88], [11.76, 0.81, 2.35], [13.34, 13.93, 5.83], [13.26, 1.61, 8.56], [3.64, 0.72, 6.87], [10.0, 8.09, 3.94], [1.0, 2.76, 9.68], [10.3, 2.98, 13.64], [2.66, 6.23, 10.75], [0.82, 13.55, 9.19], [10.79, 0.99, 5.27], [9.96, 6.07, 11.0], [4.34, 13.05, 4.5], [9.77, 10.86, 3.99], [11.67, 5.57, 0.95], [5.98, 2.88, 13.26], [14.2, 7.15, 3.75], [3.54, 3.65, 10.71], [12.88, 2.7, 6.06], [14.12, 14.62, 3.18], [5.77, 5.03, 4.26]]}}, "density": {"method": "The volume that VASP's r²SCAN+rVV10 gave after the learned potential's quench.", "known_error": "It was about 4% under the measured density in 32 chalcogenide glasses and films.", "g_per_cm3": 4.23}, "thermal_conductivity": {"method": "Calculated by the harmonic theory of Allen and Feldman, in r²SCAN+rVV10 without spin, by our plane-wave PAW DFT code. That relaxed the cell's atoms again at its volume, to 0.003 eV/Å, and found its force constants by perturbation theory, at 300 eV and Γ. They were interpolated to 4×4×4 wavevectors, with the long-ranged forces of the Born charges. A mode's diffusivity sums its couplings to the others by the heat flux, and we gave that sum's delta function a Gaussian's standard deviation of 0.38 meV, which is four spacings of the lower half of the modes. The modes have Bose–Einstein statistics, and the structure is frozen at every temperature. Anharmonicity, the long free paths of sound waves, any electrons' heat and a film's interfaces are left out.", "known_error": "It usually reads low, and it failed its check on changes. For about 35 chalcogenide glasses and films at room temperature, it gave a median of about 0.75 of the measured value, and 0.6 to 1.15 for eight in ten. Most bulk selenides read about 0.7, as did Ge₂Sb₂Te₅, the best-measured film, while one laboratory's films and two Te-rich glasses mostly read high. It followed the changes among bulk Ge–Ga–Se glasses, but among like tellurides it did worse than assuming none. Other temperatures are unchecked, and many such glasses soften or crystallise below 600 K.", "at_300_k_w_per_m_k": 0.134, "along_x_y_and_z_at_300_k_w_per_m_k": [0.122, 0.133, 0.148], "by_temperature_w_per_m_k": {"100 K": 0.116, "150 K": 0.124, "200 K": 0.129, "250 K": 0.132, "300 K": 0.134, "400 K": 0.137, "500 K": 0.138, "600 K": 0.138}}, "dielectric_response": {"method": "Perturbation theory in r²SCAN+rVV10 by our DFT code, on one shifted k-point, with the ions' part from the harmonic modes at Γ. One soft mode can dominate that part in a cell.", "known_error": "These weren't checked against measurements, and defect levels in a quenched cell's gap can inflate them. In 99 chalcogenide cells the electronic constant was a median 6% above that of a method in VASP, and the static one 9%.", "electronic_dielectric_constant": 7.44, "static_dielectric_constant": 10.2, "mean_born_charges_e": {"Se": -1.33, "Si": 2.28, "Te": -0.26}}, "run_times": ["r²SCAN+rVV10 relaxation, perturbation theory with a field and Allen–Feldman sums in our DFT code (100 atoms): 1,184 s on 16 vCPUs (AMD EPYC)."]}